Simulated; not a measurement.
{"formula": "EuGa2", "space_group": "P6/mmm", "property": "Bader charges", "method": {"name": "r²SCAN, with Bader's analysis of the density", "program": "our DFT code", "known_error": "In our tests on over 100 crystals, our DFT code's and VASP's mean charges of an element differed by 0.01 e in the median, and by about 0.3 e at most, in perchlorates, where our DFT code's match a calculation with all the electrons."}, "notes": ["A Bader charge is not an oxidation state: in a salt it's usually smaller, and in an alloy it also counts how the atoms share the space.", "Our own script averages the atoms' charges, and gives any maximum of the density on a bond between two like atoms of a non-metal or metalloid to those atoms.", "Electrons between the atoms, as in an electride, count as an atom's unless the density has a maximum there.", "The remaining notes are on the crystal's structure and ground state.", "r²SCAN puts Eu's filled 4f levels too high, which narrows the gap of a compound of divalent Eu or closes it, and its volume can be 5% too small.", "r²SCAN can choose the wrong magnetic order in a metal."], "structure": {"cell": {"a": 4.271, "c": 4.512}, "sites": [["Eu", "1a", 0, 0, 0], ["Ga", "2d", "1/3", "2/3", 0.5]], "relaxed_in": "r²SCAN", "starting_structure": "a calculated one from the Materials Project"}, "values": {"mean_charges_e": {"Eu": 1.34, "Ga": -0.67}, "mean_basin_volumes_Å3": {"Eu": 21.7, "Ga": 24.8}}, "ground_state": {"method": "r²SCAN", "program": "our DFT code", "energy_above_hull_meV_per_atom": 0, "magnetic_order": "antiferromagnetic"}, "run_times": {"this_property": ["Our DFT code, r²SCAN single point with Bader charges (12 atoms, 960 k-points, spin-polarised): 76 s on 16 vCPUs (AMD EPYC)."]}}